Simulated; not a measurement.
{"formula": "Ge4Se9", "space_group": "Pca2_1", "property": "point defect", "of": {"defect": "I on Se's site", "site": ["Se", "4a", 0.149, 0.2954, 0.0922]}, "method": {"name": "HSE06 supercell at one k-point, with the atoms relaxed from where r²SCAN+rVV10 left them after a search in PBEsol, and corrected for its size, with r²SCAN+rVV10's changes of energy in a larger supercell of 208 atoms", "program": "VASP 6.6.1, with our DFT code for the band gap and the permittivities, and pydefect 0.10.1 for the correction", "known_error": "Twenty donors' levels were 0.13 eV from measured ones on average, but the eight deeper than 0.1 eV were 0.3 off and the worst 1.2; those tests had no larger supercell and no relaxation in the hybrid."}, "notes": ["Only the nearest neighbours are listed, so longer bonds may be left out. An element's sites are numbered in the order in which the structure lists them.", "The remaining notes are on the crystal's structure and ground state.", "The gap in r²SCAN+rVV10 is typically 20 to 30% too narrow, by our tests."], "caution": "Some of these results are doubtful; see the notes after them.", "values": {"host_band_gap_eV": 2.36, "stable_charges": [1, 0, -1], "transition_levels": [{"charges": "+1/0", "above_valence_band_eV": 1.36, "below_conduction_band_eV": 0.99}, {"charges": "0/-1", "above_valence_band_eV": 1.41, "below_conduction_band_eV": 0.94}], "capture_of_a_carrier": {"charge_before": 0, "captures": "hole", "zero_phonon_line_eV": 1.36, "relaxation_energy_eV": 0.71, "mean_phonon_energy_meV": 15, "huang_rhys_factor": 47.1, "classical_barrier_to_nonradiative_capture_eV": 0.15, "emission_peak_if_radiative_eV": 0.65, "emission_width_at_300_K_eV": 0.46}}, "structure": {"cell": {"a": 17.842, "b": 7.03, "c": 12.094}, "sites": [["Ge", "4a", 0.0418, 0.1752, 0], ["Ge", "4a", 0.145, 0.6793, 0.498], ["Ge", "4a", 0.1691, 0.8101, 0.9217], ["Ge", "4a", 0.2261, 0.308, 0.934], ["Se", "4a", 0.0082, 0.329, 0.8312], ["Se", "4a", 0.0436, 0.8386, 0.9793], ["Se", "4a", 0.0525, 0.7569, 0.6317], ["Se", "4a", 0.1093, 0.8286, 0.3295], ["Se", "4a", 0.149, 0.2954, 0.0922], ["Se", "4a", 0.1466, 0.341, 0.4809], ["Se", "4a", 0.1774, 0.5366, 0.8083], ["Se", "4a", 0.2157, 0.0538, 0.8058], ["Se", "4a", 0.2432, 0.7878, 0.0811]], "relaxed_in": "r²SCAN+rVV10", "starting_structure": "a measured one from the Crystallography Open Database"}, "ground_state": {"method": "r²SCAN+rVV10", "program": "our DFT code", "energy_above_hull_meV_per_atom": 6, "magnetic_order": "none"}, "notes_on_the_results": {"notes": ["Charges from +1 to −1 were calculated, in a supercell of 104 atoms whose images lie 14.0 Å apart. There, at one mean-value k-point, away from Γ, VASP relaxed 30 defect structures with PBEsol, and then, with r²SCAN+rVV10, the best at each charge that the defect held. A relaxation stops, often at its first step in the second functional, once it is predicted to gain under 4 meV more in the first or 8 meV in the second, and that gain is counted. One that runs out of steps may have up to 50 meV left. The size correction (after Kumagai and Oba) uses a static permittivity taken as 5.4 to 10.0 by axis. In our DFT code's perturbation theory with r²SCAN a polar vibration is too near zero in frequency to fix the permittivity, and that vibration is taken as real and very soft. Each of three sites of Se had its own search through the charges. The numbers here are for the site Se5, on which the defect costs least in r²SCAN+rVV10, to within 0.05 eV, at a charge of −1. Of the nine sites that Se has, only three were calculated.", "VASP then relaxed the perfect cell and three of the defect's structures in HSE06, on the same lattice but without dispersion forces. The perfect cell's atoms moved by up to 0.04 Å, which gained 0.16 eV, and the defect's structures were given the same moves beforehand. The valence-band top is the perfect cell's highest level, moved by r²SCAN's step from its k-point to the true top. The gap of 2.36 eV is HSE06's by our DFT code on r²SCAN's structure, plus the 0.08 eV by which relaxing widened it at the cell's k-point.", "With r²SCAN+rVV10, VASP also relaxed the states that are stable or nearly so in a larger supercell, of 208 atoms whose images lie 18.5 Å apart, and corrected them likewise. That changed their energies by 0.00 eV at +1, −0.04 eV at 0 and −0.08 eV at −1. HSE06 wasn't run in that cell, and its energies at those charges are given the same changes.", "As the Fermi level rises through the gap, the defect's charge goes from +1 to 0, then −1. (+1/0) lies 1.36 eV above the valence-band top and 0.99 eV below the conduction-band bottom. (0/−1) lies 1.41 eV above the valence-band top and 0.94 eV below the conduction-band bottom.", "Counting from the valence-band top, the study from r²SCAN+rVV10's energies, in HSE06's gap of 2.28 eV on r²SCAN's structure, has (+1/0) at 1.18 eV; (0/−1) at 1.32 eV.", "At a charge of +1, it has 2 Ge at 2.67 Å, where Se had 2 Ge at 2.35 Å. At a charge of 0, with one unpaired electron and 69% of the atoms' spin on one Ge, one Se and one I, it has 2 Ge at 2.57 to 3.06 Å, where Se had 2 Ge at 2.35 Å, and lies 0.6 Å off the site. At a charge of −1, it has 1 Ge at 2.54 Å, where Se had 2 Ge at 2.35 Å (of which 1 Ge is now 3.44 Å away), and lies 1.3 Å off the site, and 2 Se atoms have moved 0.7 Å away from the defect's site.", "The defect's own relaxation in HSE06 gained 0.02 eV at +1, 0.02 eV at 0 and 0.03 eV at −1.", "At a charge of 0 the defect can capture a hole from the valence-band top, which frees 1.36 eV. The atoms then move, by 8.3 amu^½ Å in mass-weighted distance, and give 0.71 eV to phonons, so the emission peaks at 0.65 eV. Of that relaxation, 0.04 eV is the correction for the cell's size, mostly for the ions' polarisation beyond it. The motion and its forces are only those within the cell. By the forces that set off that motion, the phonons' mean energy is 15 meV, and so the Huang–Rhys factor is 47. That makes the band 0.25 eV wide at half its height in the cold, and 0.46 eV at 300 K. The two states' parabolas cross 0.15 eV up, which is the classical barrier to capture without light. Any error in HSE06's gap passes into these energies. Stiff modes rule the phonons' mean energy, so the Huang–Rhys factor is a lower bound. In our one test, HSE06 put the emission of C in GaN 0.6 eV too low.", "The levels on the other sites are only for information, and are from r²SCAN+rVV10's energies in the first supercell, counted from HSE06's valence-band top. On Se6 it costs 0.17 eV less in mid-gap, and has (+1/0) at 1.39 eV; (0/−1) at 1.44 eV. On Se7 it costs 0.05 eV more in mid-gap, and has (+1/0) at 1.39 eV; (0/−1) at 1.45 eV.", "The charge 0 is stable by only 0.02 eV, which is within this method's error, so it may not be stable at all."]}, "run_times": {"this_property": ["Our DFT code, r²SCAN single point (52 atoms, 8 k-points): 72 s on 4 vCPUs (AMD EPYC).", "Our DFT code, r²SCAN single point (52 atoms, 36 k-points): 72 s on 16 vCPUs (AMD EPYC).", "Our DFT code, r²SCAN single point with band energies, 3 runs (52 atoms): from 37 s (8 k-points, bands at 4 k-points) to 88 s (8 k-points, bands at 27 k-points) on 16 vCPUs (AMD EPYC), summing to 2.9 min.", "Our DFT code, HSE06 single point (52 atoms, 4 k-points): 8.1 min on 32 vCPUs (AMD EPYC).", "Our DFT code, r²SCAN DFPT Γ-point phonons, permittivity and Born charges with their ground state (52 atoms, 12 k-points, further k-points of its own for the field's response): 16 min on 16 vCPUs (AMD EPYC).", "pydefect, finite-size charge corrections, 33 runs: 2 to 4 s each on 4 vCPUs, summing to 81 s.", "Its runs, timed or not, include those on the perfect crystal, and the semilocal search for the defect's structures."]}}